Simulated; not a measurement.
{"formula": "Cs3KCu2P2", "space_group": "Pm", "property": "refractive index and optical absorption", "method": {"name": "r²SCAN+rVV10 by independent particles, moved to HSE06's gap, without excitons, local fields, phonons or spin–orbit coupling", "program": "dft", "known_error": "In our tests on 54 crystals with direct gaps over 1.2 eV, it missed the refractive index measured below the gap by 3% on average, while Abbe numbers were about a quarter too high, and absorption near the edge was often only half the measured."}, "notes": ["The onsets share the error of HSE06's gap. In our tests on 80 compounds of Cu or Ag, HSE06 missed the measured gap by 0.35 eV on average, and was usually too narrow.", "Coordinates of k are in the reciprocal axes of the conventional cell."], "caution": "Some of these results are doubtful; see the notes after them.", "structure": {"cell": {"a": 6.188, "b": 6.039, "c": 6.971, "beta": 110.73}, "sites": [["Cs", "1a", 0, 0, 0], ["Cs", "1a", 0.3566, 0, 0.6801], ["Cs", "1b", 0.1039, 0.5, 0.3447], ["K", "1b", 0.7621, 0.5, 0.6584], ["Cu", "2c", 0.5543, 0.2451, 0.1825], ["P", "1a", 0.752, 0, 0.4148], ["P", "1b", 0.3843, 0.5, 0.9474]], "relaxed_in": "r²SCAN+rVV10", "starting_structure": "a calculated one from the Open Quantum Materials Database"}, "values": {"refractive_index_at_long_wavelengths": 2.51, "electronic_permittivity": 6.3, "refractive_index_at_589_nm": 2.98, "refractive_index_at_589_nm_by_polarisation": {"at 27° from a": 2.59, "at 47° from c": 2.94, "along b": 3.37}, "birefringence_at_long_wavelengths": 0.27, "birefringence_at_589_nm": 0.787, "abbe_number": null, "onset_of_direct_absorption_at_1_per_μm_eV": 1.69, "onset_above_band_gap_eV": 0.2, "onset_of_direct_absorption_at_10_per_μm_eV": 2.35, "direct_absorption_at_589_nm_per_μm": 3.0, "efficiency_of_an_ideal_solar_cell_0.5_μm_thick_by_direct_absorption_percent": 24.0}, "ground_state": {"method": "r²SCAN+rVV10", "program": "dft", "energy_above_hull_meV_per_atom": 13, "magnetic_order": "none"}, "notes_on_the_results": {"notes": ["Every transition is moved up by 0.53 eV, which makes the least direct gap 1.63 eV, as in HSE06. The band gap in HSE06 is 1.49 eV, and without phonons nothing is absorbed between the two.", "The transition across r²SCAN+rVV10's least direct gap, at the zone-boundary point k = (0, 0, 0.5), is weak: its Kane energy 2|p|²/m is 0.29 eV, as a mean over polarisations. The first transition at that point whose mean Kane energy is 1 eV or more lies 0.59 eV higher.", "Some polarisation reaches 1 per μm at 1.64 eV, and at 1.89 eV all of them do, a spread of 0.25 eV. The first polarisation lies nearly perpendicular to the bc plane and the last along b, 90° apart.", "Up to 9 eV, the mean ε₂, smoothed by 0.1 eV, has peaks of 7.2 at 3.8 eV and 7.4 at 4.4 eV.", "Light of 589 nm lies above the direct gap, so the index there is the real part of a complex one, which we haven't tested and which can change fast with the wavelength. The mean index rises by 0.4378 from 656 to 486 nm, for an Abbe number of 4.5, which doesn't count, since the crystal absorbs at or near those wavelengths.", "Sunlight (AM1.5G) offers 29.3 mA/cm² above the band gap of 1.49 eV, of which a film 500 nm thick on a mirror, with no reflection at its front, absorbs 22.0 by direct transitions. With only the radiative loss of a perfect absorber with that gap, a film's efficiency would be 24.0%.", "The remaining notes are on the crystal's structure and ground state.", "The crystal's relaxation moved far from the starting structure.", "At its size, the gap in r²SCAN+rVV10 is typically 20 to 40% too narrow, by our tests, and can be under half the real one."]}, "run_times": {"this_property": ["HSE06 single point with band energies (8 atoms, 80 k-points, bands at 2 k-points): 52 s on 16 vCPUs (Intel Xeon).", "r²SCAN+rVV10 single point with independent-particle optics (8 atoms, 72 k-points, 36-point k-mesh for the optics, 86 bands, k·p interpolation between the k-points): 68 s on 4 vCPUs (Intel Xeon).", "r²SCAN+rVV10 single point with independent-particle optics (8 atoms, 72 k-points, 1 k-point for the optics, 14 empty bands): 55 s on 4 vCPUs (Intel Xeon).", "Together these used 22 vCPU-minutes."]}}